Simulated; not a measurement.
{"formula": "K4LaPu3O12", "space_group": "I4/mmm", "property": "magnetic ground state among collinear orders", "method": {"name": "r²SCAN", "program": "dft", "known_error": "On compounds of Ce, Yb and the actinides in our tests, it told rightly whether a magnet has a net moment or is an antiferromagnet in 29 of 41, and gave moments to 30 of 43 that have no magnetic order."}, "notes": ["The moments are spins alone, and a site's is that within a sphere whose radius is about 0.4 of its atom's shortest bond.", "A label such as Pu1 counts that element's sites, in the structure's order.", "The values with spin–orbit coupling rest on a further run, with no atom moved and the spins started along c. All the others leave it out. A small change in an actinide's spin doesn't show that the coupling matters little.", "A partly filled 5f shell has several states in r²SCAN, and a calculation can end in one that is up to 0.1 eV per atom above the lowest, with another gap and another ranking of the magnetic orders. An order of the 5f electrons can distort a crystal far more here than it really does: in our tests it strained a cubic one by 3.5%.", "The moments on plutonium are the spins alone, without the orbital moment, which opposes the spin and is usually as large or larger. The real moments on plutonium, and their order, may be quite different, or they may vanish.", "r²SCAN puts the filled 5f levels of plutonium too high and the empty ones too low, so the real gap may be much wider than r²SCAN's, as it was by 1.5 to 2 eV in our tests of three dioxides.", "The ground state's two gaps alone don't show whether spin–orbit coupling has inverted the bands.", "With spin–orbit coupling a gap in r²SCAN is usually too narrow, unless the bands are inverted, so it needn't be nearer the real one than the gap without."], "caution": "Some of these results are doubtful; see the notes after them.", "values": {"magnetic_order": "ferrimagnetic", "kind_of_order_is_decided_in_this_method": true, "net_moment_μB_per_formula_unit": 5.0, "magnetisation_T": 0.18, "site_moments_μB": {"Pu1": -0.99, "Pu2": 2.68, "O1": -0.11, "O4": 0.04, "O2": 0.05, "O3": -0.13}, "with_spin_orbit": {"sizes_of_spin_moments_μB": {"Pu": {"from": 1.23, "to": 2.47}}, "net_spin_moment_μB_per_formula_unit": 6.64}, "without_it_on_the_same_k_points": {"sizes_of_spin_moments_μB": {"Pu": {"from": 0.99, "to": 2.68}}, "net_spin_moment_μB_per_formula_unit": 5.0}, "list_of_orders": [{"order": "the ground state's order (spins opposed in none of the Pu2–Pu2 pairs at 4.33 Å and all of the Pu1–Pu2 pairs at 4.33 Å)", "energy_meV_per_magnetic_atom": -1.2}, {"order": "parallel spins", "energy_meV_per_magnetic_atom": 0}, {"order": "spins opposed in none of the Pu2–Pu2 pairs at 4.33 Å and half of the Pu1–Pu2 pairs at 4.33 Å", "energy_meV_per_magnetic_atom": 1.7}, {"order": "spins opposed in all of the Pu2–Pu2 pairs at 4.33 Å and all of the Pu1–Pu2 pairs at 4.33 Å", "energy_meV_per_magnetic_atom": 11.2}]}, "structure": {"cell": {"a": 8.656, "c": 8.65}, "sites": [["K", "8f", 0.25, 0.25, 0.25], ["La", "2a", 0, 0, 0], ["Pu", "2b", 0, 0, 0.5], ["Pu", "4c", 0, 0.5, 0], ["O", "4d", 0, 0.5, 0.25], ["O", "4e", 0, 0, 0.2704], ["O", "8i", 0.2732, 0, 0], ["O", "8j", 0.2669, 0.5, 0]], "relaxed_in": "r²SCAN", "starting_structure": "a calculated one from the Alexandria database"}, "ground_state": {"method": "r²SCAN", "program": "dft", "energy_above_hull_meV_per_atom": 37}, "notes_on_the_results": {"notes": ["By their coarse meshes of k-points, the list's energies can be several meV off.", "The crystal's relaxation began in space group Im-3m with 20 atoms in the primitive cell, and didn't keep that symmetry.", "Spins are opposed in all of the Pu1–Pu2 pairs at 4.33 Å and in all at 6.12 Å. The pairs that O bridges at over 140° are Pu–O–Pu at 4.33 Å (180°), 2/3 opposed.", "This is the lowest state found from 19 collinear starts. The list's distances and energies, per Pu, are from rougher runs with fewer k-points, on one structure close to the final one. With the two compared states relaxed and with the full k-points, this state lies 1.8 meV per Pu below parallel spins. The list leaves out further states, from +13.8 up.", "The starting structure's symmetry leaves electrons in a partly filled degenerate level, so strains that split it were tried too, and led to this state. Parallel spins weren't found with the same distortion, so the small difference between the two may hold more than a coupling of the spins.", "Spin–orbit coupling, which the search of orders leaves out, splits an f shell's levels by itself, so the real crystal may gain nothing by distorting."]}}